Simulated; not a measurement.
{"formula": "Cu2Si", "space_group": "P-62m", "property": "Bader charges", "method": {"name": "r²SCAN, with Bader's analysis of the density", "program": "our DFT code", "known_error": "In our tests on over 100 crystals, our DFT code's and VASP's mean charges of an element differed by 0.01 e in the median, and by about 0.3 e at most, in perchlorates, where our DFT code's match a calculation with all the electrons."}, "notes": ["Sites are numbered by element in the order of the structure's list, and are given only where an element's atoms differ by 0.05 e or more.", "A Bader charge is not an oxidation state: in a salt it's usually smaller, and in an alloy it also counts how the atoms share the space.", "Our own script averages the atoms' charges, and gives any maximum of the density on a bond between two like atoms of a non-metal or metalloid to those atoms.", "Electrons between the atoms, as in an electride, count as an atom's unless the density has a maximum there."], "values": {"mean_charges_e": {"Cu": 0.03, "Si": -0.07}, "charges_of_unlike_sites_e": {"Cu1": 0.09, "Cu2": -0.02}, "mean_basin_volumes_Å3": {"Cu": 11.3, "Si": 13.5}}, "structure": {"cell": {"a": 6.891, "c": 2.636}, "sites": [["Cu", "3f", 0.3697, 0, 0], ["Cu", "3g", 0.7018, 0, 0.5], ["Si", "1a", 0, 0, 0], ["Si", "2d", "1/3", "2/3", 0.5]], "relaxed_in": "r²SCAN", "starting_structure": "a calculated one from the Alexandria database"}, "ground_state": {"method": "r²SCAN", "program": "our DFT code", "energy_above_hull_meV_per_atom": 96, "magnetic_order": "none"}, "run_times": {"this_property": ["Our DFT code, r²SCAN single point with Bader charges (9 atoms, 931 k-points): 39 s on 4 vCPUs (AMD EPYC)."]}}